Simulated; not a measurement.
{"formula": "SrCoTaO5", "space_group": "C2/c", "property": "Bader charges", "method": {"name": "r²SCAN+U (U = 2.3 eV on Co), with Bader's analysis of the density", "program": "our DFT code", "known_error": "In our tests on over 100 crystals, our DFT code's and VASP's mean charges of an element differed by 0.01 e in the median, and by about 0.3 e at most, in perchlorates, where our DFT code's match a calculation with all the electrons."}, "notes": ["A Bader charge is not an oxidation state: in a salt it's usually smaller, and in an alloy it also counts how the atoms share the space.", "Our own script averages the atoms' charges, and gives any maximum of the density on a bond between two like atoms of a non-metal or metalloid to those atoms.", "The values leave out spin–orbit coupling.", "The remaining notes are on the crystal's structure and ground state.", "In our tests on oxides, the gap in r²SCAN with a U missed measured ones by 0.5 eV on average, and was about as often too wide as too narrow.", "r²SCAN+U can choose the wrong magnetic order, or give one to a crystal that really has none."], "values": {"mean_charges_e": {"Sr": 1.66, "Co": 1.67, "Ta": 3.05, "O": -1.28}, "mean_basin_volumes_Å3": {"Sr": 16.9, "Co": 9.9, "Ta": 8.9, "O": 14.6}}, "structure": {"cell": {"a": 6.72, "b": 9.374, "c": 7.455, "beta": 112.1}, "sites": [["Sr", "4e", 0, 0.3294, 0.25], ["Co", "4e", 0, 0.6808, 0.25], ["Ta", "4a", 0, 0, 0], ["O", "4e", 0, 0.0636, 0.25], ["O", "8f", 0.09, 0.1974, 0.5977], ["O", "8f", 0.1918, 0.4459, 0.9189]], "relaxed_in": "r²SCAN+U (U = 2.3 eV on Co)", "starting_structure": "a calculated one from the Alexandria database"}, "ground_state": {"method": "r²SCAN+U", "program": "our DFT code", "energy_above_hull_meV_per_atom": 70, "magnetic_order": "antiferromagnetic"}, "run_times": {"this_property": ["Our DFT code, r²SCAN+U single point with Bader charges (32 atoms, 96 k-points, spin-polarised): 57 s on 16 vCPUs (AMD EPYC)."]}}